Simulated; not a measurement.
{"step": "CH3C(C)CHC(C)CH3* → CH3C(C)CH* + CH3CC*", "covered_by": "O*, 10 in the cell, or 9.8 a nm²", "face": "Ru(0001)", "about": "Part of a network of reactions for the thermal atomic layer deposition of Ru on itself. The slab was cut from the crystal at rev-vdW-DF2's lattice (a = 2.711, c = 4.276 Å), and is 6.4 Å thick, with its lowest 50% of atoms held. In rev-vdW-DF2's tests of this slab with Cl, CO and an adatom, a finer k-mesh than the energies' moved an energy of adsorption by up to 0.01 eV (0.5%), a wider cell (where the site was the same) by 0.01 eV (0.6%), and more held layers by 0.07 eV (3.3%), where the percentages are of those energies' mean size.", "method": "Plane-wave PAW DFT in our DFT code. rev-vdW-DF2 made the structures and vibrations, from starts that learned potentials proposed, and r²SCAN+rVV10, optB88-vdW and RPBE are single points on those structures. optB88-vdW is close kin to rev-vdW-DF2, so their agreement shows little. RPBE has no dispersion, so it binds large fragments too weakly, to the slab and to each other. A star marks what is adsorbed. Energies are electronic, with no zero-point energy unless they say so. PET-MAD ran with D3 dispersion. The slab is Ru64, with its lowest 32 atoms held, in a cell of 1.02 nm² by 25 Å, with a dipole correction. Its k-mesh is 2×2 shifted for structures and 3×3 shifted for energies, which are extrapolated from a Gaussian smearing of 0.2 eV. Each energy had a search for lower electronic states. rev-vdW-DF2's also tested for a magnet, and the other methods have spin only where it found one. In a bond or a structure the slab's atoms are marked (s) and the layer's (l), and z is from the slab's highest atom under the layer alone. Atoms count as bonded within 1.22 times the sum of their covalent radii plus 0.1 Å, and hollows of different stacking aren't told apart. Wavenumbers are with the slab held still, so by the reduced mass the stretch of a bond to one of its atoms is too low, by up to about half where that atom is much the lighter. The layer is held still too, so the stretch of a heavy atom's bond to one of its light atoms can be several times too low. The layer's copies are spectators, and whatever the equation names is added to them. Every structure has that same count, which stay whole on the slab but are arranged anew, and its energy is taken against the layer alone, as its own search arranged it, which needn't be the lowest way. What is added can squeeze the spectators into the rest of a small cell, which can cost more than on a wide face at this coverage. Only a metal atom that is added, bare or in a complex, may bond to spectators, and not if one of its ligands is their like. Any other bond to one counts as another species, and so as another step. Whether such a layer would form, or last at a process's temperature, isn't tested here. Each reactant and product is at its lowest found, in a cell of its own with the whole layer.", "the_layer_alone_in_rev-vdW-DF2": {"copies_by_their_bonds": {"O to 3 Ru": 10}}, "search": "The learned potential PET-MAD began 18 scans and 40 guesses with the bonds half made, tried tops in 64 further arrangements of the spectators, and refined the lowest. DFT tried 3 of its lowest paths, and a lower one may exist. Moves between sites, of the spectators too, are taken to be faster than the step.", "known_errors": ["Against 15 barriers of small molecules on Ru, Rh, Ir and NiAl, derived from measurements (three are those of functionals that match molecular beams, one of them RPBE), the mean absolute error was 0.41 eV (46% of the mean size) in rev-vdW-DF2, 0.50 (55%) in r²SCAN+rVV10, 0.35 (39%) in optB88-vdW and 0.16 (18%) in RPBE. On average rev-vdW-DF2 put the 7 from the gas 0.56 eV (77%) too low, the 5 splittings on the surface 0.29 eV (31%) too low and the 3 recombinations 0.28 eV (22%) too high. In rev-vdW-DF2, 29 differences between them of over 0.2 eV (0.87 on average) were 58% off, and 86% had the right sign. So rev-vdW-DF2 missed our pass mark (0.2 eV and 25%, with differences under 50% off and 85% right in sign). RPBE met it. Trends between faces are barely tested. No measured case had a halogen, a precursor or a large ligand, or was on Mo or a silicide.", "That check is of clean faces. Among spectators only two values were checked, water's binding among O on Ru and CO's barrier to burning among O on Rh (with 0.44 of a layer, against the measured 0.5), and the mean absolute error was 0.18 eV (20% of the mean size) in rev-vdW-DF2, 0.33 (37%) in r²SCAN+rVV10, 0.18 (21%) in optB88-vdW and 0.27 (30%) in RPBE. These are too few for a pass.", "A lower arrangement may exist. A fragment that is no step's reactant has seldom had such a start.", "Of 161 random states and tops on covered faces, a search twice as long from another seed found one lower by over 0.1 eV for 29 (18%), by 1.12 eV at most, and only a higher one for 25. It found one for 1 of the 2 that had none.", "In 14 random cases with no spin in the narrower cells, VASP's r²SCAN+rVV10 gave the saddles' heights over their two ends within 0.008 eV of this program's on average (1.0% of their mean size), and 0.04 eV at worst."], "outcome": "The top is a saddle that was converged on DFT's forces, with a negative curvature along its mode. DFT relaxations from its two sides gave the structures before and after it. Those could stop at 0.05 eV/Å, so either may be a shelf and no true minimum.", "top_above_the_reactants_eV": {"covered": {"rev-vdW-DF2": 2.58, "r²SCAN+rVV10": 2.53, "optB88-vdW": 2.73, "RPBE": 2.98, "range": "0.45 eV, 17% of their mean size (0.20 eV without RPBE)"}, "clean": {"rev-vdW-DF2": 1.47, "r²SCAN+rVV10": 1.51, "optB88-vdW": 1.55, "RPBE": 1.47}}, "top_above_the_products_eV": {"covered": {"rev-vdW-DF2": 1.46, "r²SCAN+rVV10": 1.55, "optB88-vdW": 1.41, "RPBE": 1.51, "range": "0.14 eV, 9% of their mean size (0.14 eV without RPBE)"}, "clean": {"rev-vdW-DF2": 0.98, "r²SCAN+rVV10": 1.08, "optB88-vdW": 0.98, "RPBE": 1.06}}, "reaction_energy_eV": {"covered": {"rev-vdW-DF2": 1.13, "r²SCAN+rVV10": 0.98, "optB88-vdW": 1.33, "RPBE": 1.47, "range": "0.49 eV, 40% of their mean size (0.35 eV without RPBE)", "signs": "agree"}, "clean": {"rev-vdW-DF2": 0.49, "r²SCAN+rVV10": 0.43, "optB88-vdW": 0.57, "RPBE": 0.4}}, "rise_of_the_top_from_the_clean_face_eV": {"rev-vdW-DF2": 2.53, "r²SCAN+rVV10": 2.52, "optB88-vdW": 2.47, "RPBE": 2.88, "range": "0.41 eV, 16% of their mean size (0.06 eV without RPBE)", "signs": "agree"}, "rates": {"about": "By transition-state theory, at kT/h over the highest in free energy of the top and the two sides, with no tunnelling, diffusion or count of equivalent paths. Where two fragments meet, a constant is per site, and is to be multiplied by both coverages. The adsorbate's atoms vibrate harmonically on a rigid slab, with imaginary modes and those under 50 cm⁻¹ raised to that, which understates the entropy of what is loosely bound. They leave out the layer's own vibrations and the entropy of its arrangements.", "°C": [200, 300, 400], "forward": {"rev-vdW-DF2_zero_point_change_to_the_top_eV": -0.07, "rev-vdW-DF2_prefactor_over_the_top_at_300_°C_per_s": "1.9e+12", "log10_rate_constant_per_s": {"rev-vdW-DF2": [-14.6, -9.8, -6.5], "r²SCAN+rVV10": [-14.1, -9.4, -6.2], "optB88-vdW": [-16.2, -11.2, -7.6], "RPBE": [-18.8, -13.3, -9.5], "range": [4.7, 3.9, 3.3], "range_without_RPBE": [2.1, 1.8, 1.4]}}, "backward": {"rev-vdW-DF2_zero_point_change_to_the_top_eV": -0.01, "rev-vdW-DF2_prefactor_over_the_top_at_300_°C_per_s": "3.8e+12", "log10_rate_constant_per_s": {"rev-vdW-DF2": [-2.9, -0.2, 1.7], "r²SCAN+rVV10": [-3.9, -1.0, 1.0], "optB88-vdW": [-2.4, 0.3, 2.1], "RPBE": [-3.5, -0.7, 1.3], "range": [1.5, 1.3, 1.1], "range_without_RPBE": [1.5, 1.3, 1.1]}}}, "in_rev-vdW-DF2": {"apart": {"CH3C(C)CHC(C)CH3*": "C to 3 Ru (×2)", "CH3C(C)CH*": "C to 3 Ru; C to 1 Ru; C to 2 Ru", "CH3CC*": "C to 3 Ru; C to 2 Ru"}, "along_the_path": {"before": {"eV_against_the_top_on_the_structures_mesh": -1.18, "parting_C2–C7_Å": 1.44, "bonded": "C to 3 Ru (×2); C to 1 Ru (×3)"}, "top": {"eV_against_the_top_on_the_structures_mesh": 0.0, "parting_C2–C7_Å": 2.04, "bonded": "C to 3 Ru (×2); C to 1 Ru (×2); C to 2 Ru"}, "after": {"eV_against_the_top_on_the_structures_mesh": -0.55, "parting_C2–C7_Å": 2.76, "bonded": "C to 3 Ru (×2); C to 2 Ru (×2); C to 1 Ru"}}, "at_the_top": {"bonds_to_the_slab_Å": {"C1–Ru(s)": [1.96, 2.09, 2.15], "C2–Ru(s)": [2.19], "C7–Ru(s)": [2.13, 2.35], "C9–Ru(s)": [2.27], "C10–Ru(s)": [1.97, 2.0, 2.01]}, "own_bonds_Å": {"C1–C2": 1.33, "C2–C3": 1.48, "C7–C9": 1.44, "C9–C10": 1.42, "C9–C11": 1.5}, "bader_charge_e": -0.71, "bader_charges_e": {"C1": -0.38, "C2": -0.13, "C3": 0.06, "C7": -0.25, "C9": -0.02, "C10": -0.42, "C11": 0.03}, "work_function_eV": {"the_layer_alone": 6.38, "with_it": 4.89}, "wavenumbers_cm-1": "435i 104 112 155 160 166 197 269 292 318 333 377 409 473 574 593 605 681 897 930 937 980 997 1006 1022 1168 1253 1344 1350 1357 1406 1411 1425 1430 1568 2930 2933 2989 2999 3029 3032 3041", "to_the_nearest_spectators_Å": ["H6–O(l) 2.37", "H8–O(l) 2.55", "C10–O(l) 2.67"], "structure_Å": "C1 0.00 0.00 1.38; C2 -1.09 0.04 2.13; C3 -1.68 -0.72 3.26; H4 -1.43 -0.21 4.21; H5 -1.24 -1.73 3.28; H6 -2.77 -0.80 3.18; C7 -2.40 1.57 1.76; H8 -3.20 1.08 2.32; C9 -2.22 2.95 2.11; C10 -1.43 3.66 1.15; C11 -2.93 3.58 3.27; H12 -3.90 3.11 3.44; H13 -3.07 4.66 3.10; H14 -2.31 3.45 4.18; Ru(s) -0.10 -1.61 -0.05; Ru(s) -1.49 0.65 0.07; Ru(s) 1.21 0.63 -0.03; Ru(s) -2.86 2.96 -0.08; Ru(s) -1.48 5.33 0.05; Ru(s) -0.06 2.99 -0.10; O(l) -4.09 -0.85 1.21; O(l) -5.44 1.48 1.17; O(l) 1.23 3.73 1.24"}}, "run_times": ["a search for a fragment's layers with the learned potential PET-MAD (82 atoms): 707 s on 16 vCPUs (AMD EPYC).", "anneals by molecular dynamics, and relaxations with a learned potential, and not DFT (74 atoms): 107 s on one shared H100.", "relaxations with a learned potential, and not DFT (74 atoms): 1 s on one shared H100.", "rev-vdW-DF2 relaxation of a slab in our DFT code, 4 runs (74 atoms): 36 to 42 s each on 16 vCPUs (AMD EPYC).", "rev-vdW-DF2 single point on a slab in our DFT code, with a search for lower electronic states, 4 runs (74 to 88 atoms): 19 to 608 s each on 16 vCPUs (AMD EPYC, Intel Xeon).", "a search for a fragment's poses with the learned potential PET-MAD (78 atoms): 294 s on 16 vCPUs (AMD EPYC).", "a search for a step's saddles with the learned potential PET-MAD, 2 runs (78 to 88 atoms): 425 to 1,815 s each on 16 vCPUs (AMD EPYC, Intel Xeon).", "a search for a fragment's poses among spectators with the learned potential PET-MAD (88 atoms): 524 s on 16 vCPUs (Intel Xeon).", "rev-vdW-DF2 search for a saddle and its ends in our DFT code, with the learned potential PET-MAD choosing the steps (88 atoms): 1,319 s on 16 vCPUs (AMD EPYC).", "r²SCAN+rVV10 single point on a slab in our DFT code, with a search for lower electronic states, 2 runs (74 to 88 atoms): 116 to 388 s each on 16 vCPUs (AMD EPYC, Intel Xeon).", "optB88-vdW single point on a slab in our DFT code, with a search for lower electronic states, 2 runs (74 to 88 atoms): 38 to 71 s each on 16 vCPUs (AMD EPYC).", "RPBE single point on a slab in our DFT code, with a search for lower electronic states, 2 runs (74 to 88 atoms): 33 to 59 s each on 16 vCPUs (AMD EPYC, Intel Xeon).", "rev-vdW-DF2 force constants of an adsorbate by finite differences in our DFT code, 3 runs (88 atoms): 512 to 1,599 s each on 16 vCPUs (AMD EPYC, Intel Xeon)."]}